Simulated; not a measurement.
{"formula": "C13H19N3S2", "space_group": "P-1", "property": "spin–orbit splittings at the band edges", "method": {"name": "r²SCAN with spin–orbit coupling", "program": "dft", "known_error": "In our tests on 11 semiconductors with no atom heavier than tellurium, r²SCAN's split-off energies were typically 5% under the measured ones (in Carrier and Wei, arXiv:cond-mat/0403409), while its gaps are usually too narrow, and its spin splittings have had only one test against measurement (Sakano et al., arXiv:1205.3005)."}, "notes": ["The bands, and so the gap, were made self-consistent with spin–orbit coupling, with no atom moved.", "The crystal has an inversion, which with time reversal keeps every level twofold, so no band's spins are split.", "Coordinates of k are in the reciprocal axes of the conventional cell.", "The remaining notes are on the crystal's structure and ground state.", "In a crystal of molecules, the gap in r²SCAN+rVV10 was typically 35 to 45% narrower than by G₀W₀ in our tests."], "structure": {"cell": {"a": 6.749, "b": 8.091, "c": 13.707, "alpha": 89.09, "beta": 84.86, "gamma": 70.16}, "sites": [["C", "2i", 0.0039, 0.2445, 0.086], ["C", "2i", 0.0646, 0.2615, 0.9889], ["C", "2i", 0.0951, 0.1851, 0.2588], ["C", "2i", 0.1382, 0.1741, 0.7399], ["C", "2i", 0.1499, 0.2075, 0.1573], ["C", "2i", 0.184, 0.3234, 0.7886], ["C", "2i", 0.2771, 0.2437, 0.957], ["C", "2i", 0.2646, 0.3679, 0.4689], ["C", "2i", 0.3036, 0.7896, 0.5566], ["C", "2i", 0.3612, 0.1857, 0.1255], ["C", "2i", 0.4239, 0.2037, 0.0289], ["C", "2i", 0.4191, 0.5705, 0.1548], ["C", "2i", 0.4484, 0.7457, 0.1713], ["H", "2i", -0.0159, 0.9133, 0.578], ["H", "2i", 0.04, 0.42, 0.8231], ["H", "2i", 0.0523, 0.7124, 0.0636], ["H", "2i", 0.0209, 0.2242, 0.6868], ["H", "2i", 0.0778, 0.0981, 0.794], ["H", "2i", 0.1593, 0.742, 0.8917], ["H", "2i", 0.1276, 0.443, 0.4309], ["H", "2i", 0.2268, 0.1354, 0.3048], ["H", "2i", 0.2496, 0.3948, 0.7337], ["H", "2i", 0.2821, 0.0846, 0.7009], ["H", "2i", 0.253, 0.2414, 0.4915], ["H", "2i", 0.2774, 0.4422, 0.5322], ["H", "2i", 0.2676, 0.5695, 0.1895], ["H", "2i", 0.3343, 0.8524, 0.1349], ["H", "2i", 0.4777, 0.1551, 0.1789], ["H", "2i", 0.4574, 0.5354, 0.8131], ["H", "2i", 0.4222, 0.7796, 0.2493], ["H", "2i", 0.4262, 0.5408, 0.077], ["H", "2i", 0.4115, 0.8143, 0.9916], ["N", "2i", 0.098, 0.7819, 0.7037], ["N", "2i", 0.1151, 0.8274, 0.6078], ["N", "2i", 0.3375, 0.2613, 0.8611], ["S", "2i", 0.3264, 0.8581, 0.4415], ["S", "2i", 0.4859, 0.3382, 0.3795]], "relaxed_in": "r²SCAN+rVV10", "starting_structure": "a measured one from the Crystallography Open Database"}, "values": {"r²SCAN_gap_without_the_coupling_eV": 2.05, "r²SCAN_gap_with_the_coupling_eV": 2.05, "valence_top_at": "near k = (0.28, 0.35, 0.36)", "conduction_bottom_at": "zone-boundary point k = (0, 0.5, −0.5)", "valence_spin_splitting_meV": 0, "valence_spin_splitting_coefficient_α_eV_Å": 0, "conduction_spin_splitting_meV": 0, "conduction_spin_splitting_coefficient_α_eV_Å": 0}, "ground_state": {"method": "r²SCAN+rVV10", "program": "dft", "energy_above_hull_meV_per_atom": 178, "magnetic_order": "none"}, "notes_on_the_results": {"notes": ["Without the coupling, neither edge is a threefold level that lies clear of the other bands, so no split-off energy is given.", "The remaining notes are on the crystal's structure and ground state.", "Its volume ends 7% smaller than in the measured structure from which it began. The calculation leaves out thermal and zero-point expansion."]}, "run_times": {"this_property": ["r²SCAN single point, 2 runs (74 atoms): 8 s (18 k-points) and 30 s (72 k-points) on 16 vCPUs (Intel Xeon).", "r²SCAN single point with band energies, 3 runs (74 atoms, 18 k-points): from 13 s (bands at 30 k-points) to 23 s (bands at 96 k-points) on 16 vCPUs (AMD EPYC), summing to 57 s.", "r²SCAN+SOC single point with band energies (74 atoms, 18 k-points, with a search for the band edges over many further k-points): 23 s on 16 vCPUs (AMD EPYC).", "Together these used 31 vCPU-minutes."]}}